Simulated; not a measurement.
{"formula": "PrCu3Ru4O12", "space_group": "Im-3", "property": "surface energy and work function", "of": {"face": "(1 0 0)", "terminations": ["PrCu2O4 (out of PrCu3O4), with 2 O at 1.28 Å beneath it as cut", "Cu (out of PrCu3O4), with 2 O at 1.28 Å beneath it as cut"]}, "method": {"name": "r²SCAN on a slab", "program": "our DFT code", "known_error": "In our r²SCAN tests on four faces of Fe and Ni, work functions were 0.25 to 1.0 eV too low, and Fe's mean surface energy matched measurement; other magnets' are untested."}, "notes": ["The slab was started in the crystal's magnetic order, and no other was tried at the face.", "The surface stress is rough: in our test on one face of a metal, it went from 0.8 to 1.9 N/m with the mesh and the thickness.", "The moments are sizes, for each element's outermost atoms, however deep those lie. Each is within a sphere whose radius is about 0.4 of its atom's shortest bond, so a change in that bond at the face changes the value by that alone.", "The cut shares one plane's atoms unevenly between the two sides, and a face that ends in a whole plane can have very different values.", "The cut breaks 7.2 Cu–O (1.93 Å), 7.2 Pr–O (2.63 Å) and 7.2 Ru–O (2.00 Å) bonds per nm², for the two new faces together.", "The slab's two sides differ, so its energy and stress are their means, and any pair of numbers is in the order of the terminations.", "The slab is bare and stoichiometric. A learned potential (PET-OMat) chose its cut and starting positions, from which r²SCAN relaxed it, with its middle held. A reconstruction may have been missed, and no other thickness was tried.", "The remaining notes are on the crystal's structure and ground state.", "Pr is calculated as trivalent, with its 4f electrons held in the core, so their moment and levels are left out. Its PAW file is pslibrary's, regenerated with an added f projector that was set by agreement with VASP.", "r²SCAN binds monovalent Cu in oxides too weakly against divalent Cu and the metal, by about 0.1 eV for each Cu atom in our test against measurement. So it makes Cu₂O unstable against CuO and Cu, though the real one is stable.", "Without a U, r²SCAN can turn an insulating oxide or halide with moments into a metal.", "r²SCAN can give a metal moments that are too large, or that the real one lacks, and can choose the wrong order."], "caution": "The crystal's structure or ground state is in some doubt; see the notes after the results.", "values": {"mean_surface_energy_J_per_m2": 1.59, "work_function_eV": [4.07, 4.32], "mean_tensile_surface_stress_averaged_over_directions_N_per_m": 0.6, "outer_atoms_move_out_from_slab_middle_A": [{"Pr": -0.06, "Cu": {"least": -0.36, "greatest": -0.04}, "O": -0.08}, {"Cu": -0.6}], "moment_within_spheres_of_topmost_atoms_μB": [{"Cu": 0.19, "Ru": 1.02}, {"Cu": 0.04, "Ru": 0.27}], "their_moment_within_spheres_in_the_crystal_μB": [{"Cu": 0.42, "Ru": 0.83}, {"Cu": 0.42, "Ru": 0.83}]}, "structure": {"cell": {"a": 7.463}, "sites": [["Pr", "2a", 0, 0, 0], ["Cu", "6b", 0, 0.5, 0.5], ["Ru", "8c", 0.25, 0.25, 0.25], ["O", "24g", 0, 0.1717, 0.3071]], "relaxed_in": "r²SCAN", "starting_structure": "a calculated one from the Materials Project", "slab": {"atoms": 60, "thickness_A": 11.2, "surface_cell": {"a": 7.46, "b": 7.46, "gamma": 90.0}}}, "ground_state": {"method": "r²SCAN", "program": "our DFT code", "energy_above_hull_meV_per_atom": 11, "magnetic_order_without_4f_moments": "ferrimagnetic"}, "notes_on_the_results": {"notes": ["Another cut of this face gives 1.47 J/m², as the mean of its two sides.", "The remaining notes are on the crystal's structure and ground state.", "The ground state leaves out spin–orbit coupling, which is strong on Ru, and can change or remove the moments, and with them the order and any gap."]}, "run_times": {"this_property": ["The learned potential PET-OMat, first guess at the structure, which DFT may not use (20 atoms): 5 s on 4 vCPUs (AMD EPYC).", "The learned potential PET-OMat, screening and relaxations of candidate slabs, 4 runs: from 52 s (at most 96 atoms, 1 face) to 3.6 min (at most 137 atoms, 5 faces) on 16 vCPUs (AMD EPYC), summing to 6.8 min.", "Our DFT code, r²SCAN relaxation in a fixed cell, 5 runs (spin-polarised, cell with vacuum): from 2.0 min (40 atoms, 36 k-points, 6 steps) to 21 min (80 atoms, 24 k-points, 7 steps) on 16 vCPUs, summing to 45 min.", "Our DFT code, r²SCAN single point, 8 runs (spin-polarised): from 2.9 min (40 atoms, 81 k-points, cell with vacuum) to 22 min (80 atoms, 54 k-points, cell with vacuum) on 16 vCPUs (Intel Xeon), summing to 59 min.", "Together these used 30 vCPU-hours.", "These runs were for 5 cuts of its faces together."]}}